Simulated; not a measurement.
{"material": "amorphous Ga₀.₅Si₀.₅O₁.₀₇N₀.₄₆ on 4H-SiC", "family": "amorphous insulators on GaN and silicon carbide", "design": {"channel": "4H-SiC", "host": "Si", "guest": "Ga", "share": 0.5, "nitrogen": 0.3}, "what": "one cell of amorphous Ga₀.₅Si₀.₅O₁.₀₇N₀.₄₆", "formula": "Ga25N23O53Si25", "method": "Quenched from the melt with the learned potential PET-MAD, which also gave the vibrations, and relaxed with its cell in r²SCAN (our DFT code). The gap with vibrations is from one snapshot, so its difference from the gap at rest is noisy. A gap is at Γ. It passes over one filled level for every 20 anions, and up to as many empty ones that are spread over fewer than ten atoms. The optical permittivity is from r²SCAN in VASP.", "check_against_measurements": {"summary": "Barriers for holes were compared with 18 photoemission values from three groups, mostly of simple oxides on GaN. A change of insulator within one group's values was 0.63 eV off, against 1.03 eV for predicting no change, but among the metal oxides alone it was hardly better than predicting no change. Barriers for electrons failed the same check (1.6 eV off, no better than no change), and oxynitrides, the interface's own dipole and the other properties are unchecked.", "properties": {"barrier for holes": {"bar": "missed, with an error in a change of 0.63 eV, where 0.5 was allowed and predicting no change gives 1.03", "least_change_taken_as_resolved": "0.65 eV"}}, "failed": {"barrier for electrons": "an error in a change of 1.63 eV, against a bar of 0.50 and 1.60 for predicting no change"}}, "known_limit": "Against 12 measured cases on GaN and SiC, ten of this method's conduction edges were within about 0.8 eV, as often high as low. MgO's was about 3 eV too low, and that of an oxide of Al and Ti 1.5 eV too high. So a change in the barrier for electrons between insulators was no better than predicting none.", "caveats": ["By our own rule, a cell is partly crystallised if its cations' strongest Bragg peak is over half a perfect crystal's. Glassy ones have 0.15 to 0.4 of it, and some lie between.", "The hybrid's gaps of these glasses can miss those of real films by about 2 eV either way. Silica's is 9.9 eV against a measured 8.9 (Afanas'ev and Stesmans, 2000), and MgO's barriers on GaN are 2.3 eV for holes and 0.1 for electrons, against a measured 1.2 and 2.8 (Supardan and colleagues, 2019)."], "quench_ps": 14.4, "partly_crystallised": false, "density_g_cm3": 3.607, "optical_permittivity_zz": 3.119, "gap_ev": {"r2scan": 2.731, "hse06": 3.748, "dielectric_dependent_pbe0": 5.145, "dielectric_dependent_pbe0_with_vibrations": 5.016}, "cations": {"Ga": {"anions_around": 3.92, "median_bond_angstrom": 1.908}, "Si": {"anions_around": 4.0, "median_bond_angstrom": 1.642}}, "largest_force_left_ev_angstrom": 0.049, "structure_from_learned_potential": {"lattice_angstrom": [[11.943, 0.0, 0.0], [0.0, 11.943, 0.0], [0.0, 0.0, 11.943]], "sites_fractional": [["Si", 0.682, 0.9333, 0.926], ["O", 0.3465, 0.4778, 0.6289], ["N", 0.5107, 0.0339, 0.6145], ["O", 0.3356, 0.1495, 0.7746], ["N", 0.7932, 0.466, 0.9047], ["O", 0.5532, 0.44, 0.8834], ["O", 0.0066, 0.131, 0.5594], ["Si", 0.9106, 0.0067, 0.869], ["N", 0.9315, 0.8661, 0.8197], ["O", 0.0218, 0.4238, 0.9202], ["O", 0.7258, 0.662, 0.7327], ["N", 0.5579, 0.58, 0.2035], ["N", 0.4942, 0.2894, 0.6941], ["N", 0.753, 0.8735, 0.5983], ["Ga", 0.601, 0.9115, 0.6021], ["O", 0.2865, 0.6776, 0.5822], ["Si", 0.2516, 0.216, 0.4234], ["Ga", 0.3919, 0.4826, 0.8915], ["Si", 0.9873, 0.1819, 0.6805], ["Si", 0.9212, 0.516, 0.8827], ["O", 0.1164, 0.2195, 0.7276], ["Si", 0.5643, 0.7603, 0.4169], ["Si", 0.5795, 0.3132, 0.9388], ["Ga", 0.1545, 0.3523, 0.8393], ["Si", 0.0116, 0.3239, 0.0228], ["Si", 0.0335, 0.5709, 0.6784], ["Ga", 0.4945, 0.9344, 0.0895], ["O", 0.952, 0.6271, 0.9542], ["O", 0.8065, 0.3387, 0.4807], ["Ga", 0.785, 0.8491, 0.4517], ["Ga", 0.0542, 0.8538, 0.7066], ["Ga", 0.238, 0.896, 0.8507], ["O", 0.1447, 0.4394, 0.4584], ["O", 0.9466, 0.4509, 0.3643], ["Si", 0.6816, 0.6002, 0.2714], ["Si", 0.4765, 0.698, 0.1994], ["Ga", 0.7745, 0.1307, 0.3068], ["N", 0.4759, 0.9987, 0.2393], ["O", 0.7235, 0.4102, 0.6677], ["O", 0.3271, 0.8896, 0.4905], ["Si", 0.825, 0.3897, 0.3577], ["N", 0.3442, 0.6267, 0.8535], ["Ga", 0.6008, 0.6706, 0.6428], ["N", 0.7322, 0.4716, 0.2918], ["Si", 0.3372, 0.5249, 0.1397], ["O", 0.7372, 0.8375, 0.0095], ["Ga", 0.3374, 0.7135, 0.9788], ["N", 0.5504, 0.7951, 0.1264], ["O", 0.8805, 0.2822, 0.019], ["N", 0.3451, 0.1008, 0.403], ["Si", 0.7716, 0.3446, 0.9714], ["Ga", 0.2805, 0.592, 0.7113], ["O", 0.0057, 0.5858, 0.5435], ["Ga", 0.2181, 0.405, 0.5864], ["Ga", 0.3676, 0.035, 0.5546], ["N", 0.6427, 0.8756, 0.3802], ["O", 0.0795, 0.9838, 0.4073], ["O", 0.3624, 0.4898, 0.2672], ["O", 0.9115, 0.2922, 0.6736], ["Si", 0.1147, 0.0954, 0.9684], ["O", 0.6584, 0.8739, 0.8059], ["O", 0.139, 0.7876, 0.4692], ["Ga", 0.2105, 0.895, 0.0933], ["Si", 0.0261, 0.1078, 0.4278], ["O", 0.4751, 0.2341, 0.918], ["O", 0.1236, 0.1907, 0.3834], ["O", 0.907, 0.1066, 0.3689], ["O", 0.9378, 0.0897, 0.7646], ["Ga", 0.7868, 0.8132, 0.7379], ["Ga", 0.0129, 0.7499, 0.8979], ["O", 0.341, 0.8743, 0.9868], ["O", 0.053, 0.6941, 0.7403], ["O", 0.6961, 0.263, 0.8889], ["O", 0.3039, 0.3078, 0.3401], ["O", 0.7224, 0.1905, 0.6167], ["Si", 0.4181, 0.3844, 0.3366], ["O", 0.6432, 0.6375, 0.988], ["O", 0.7203, 0.0181, 0.2155], ["Ga", 0.3293, 0.9517, 0.3305], ["O", 0.6581, 0.6599, 0.395], ["Si", 0.674, 0.7377, 0.0767], ["N", 0.213, 0.85, 0.7012], ["O", 0.9835, 0.8932, 0.5839], ["Si", 0.7877, 0.3091, 0.6128], ["O", 0.4775, 0.4195, 0.4521], ["O", 0.5733, 0.9948, 0.9775], ["O", 0.7882, 0.2787, 0.2725], ["Si", 0.4023, 0.2629, 0.8005], ["N", 0.0927, 0.6028, 0.3108], ["Si", 0.0461, 0.5224, 0.4268], ["O", 0.4574, 0.7425, 0.3307], ["N", 0.3102, 0.3633, 0.8376], ["Ga", 0.6472, 0.3524, 0.2242], ["N", 0.6507, 0.3645, 0.0618], ["O", 0.9213, 0.8236, 0.3887], ["Ga", 0.6903, 0.5051, 0.7821], ["O", 0.6199, 0.1053, 0.3726], ["O", 0.1823, 0.0418, 0.0743], ["N", 0.2322, 0.8583, 0.245], ["O", 0.2625, 0.2632, 0.5497], ["N", 0.1438, 0.4841, 0.7103], ["O", 0.9253, 0.5283, 0.7474], ["O", 0.1468, 0.8053, 0.9616], ["O", 0.4243, 0.4693, 0.0473], ["Ga", 0.1738, 0.7331, 0.3127], ["Ga", 0.5821, 0.516, 0.057], ["N", 0.1676, 0.0353, 0.8465], ["Si", 0.6154, 0.9855, 0.297], ["Ga", 0.5767, 0.1695, 0.6445], ["O", 0.2277, 0.0561, 0.6158], ["Ga", 0.099, 0.4974, 0.1954], ["O", 0.5548, 0.5364, 0.688], ["N", 0.1069, 0.2383, 0.9648], ["N", 0.3541, 0.6672, 0.1285], ["Si", 0.0256, 0.8721, 0.4601], ["O", 0.9886, 0.0372, 0.975], ["O", 0.213, 0.4951, 0.0974], ["Si", 0.2129, 0.1126, 0.7356], ["N", 0.5066, 0.2978, 0.2626], ["Si", 0.2502, 0.8044, 0.5697], ["Ga", 0.4734, 0.1535, 0.31], ["O", 0.0181, 0.384, 0.1437], ["N", 0.5313, 0.7716, 0.555], ["Ga", 0.4855, 0.4196, 0.6062], ["O", 0.7476, 0.6886, 0.1852], ["O", 0.7825, 0.0228, 0.9053]]}, "structure_after_r2scan": {"lattice_angstrom": [[11.971, -0.085, -0.23], [-0.085, 12.319, -0.275], [-0.23, -0.275, 11.297]], "sites_fractional": [["Si", 0.6765, 0.9274, 0.9337], ["O", 0.3627, 0.489, 0.6542], ["N", 0.5163, 0.0381, 0.6339], ["O", 0.3276, 0.149, 0.7803], ["N", 0.8091, 0.4633, 0.9052], ["O", 0.5517, 0.4404, 0.8669], ["O", 0.9916, 0.1279, 0.5587], ["Si", 0.9067, 0.0025, 0.8838], ["N", 0.9305, 0.8669, 0.8336], ["O", 0.0276, 0.3983, 0.9153], ["O", 0.7431, 0.6683, 0.7323], ["N", 0.5503, 0.5757, 0.204], ["N", 0.4862, 0.2872, 0.6802], ["N", 0.7615, 0.8929, 0.6053], ["Ga", 0.6079, 0.9181, 0.6357], ["O", 0.3037, 0.6914, 0.5538], ["Si", 0.2499, 0.2182, 0.4333], ["Ga", 0.3905, 0.4907, 0.85], ["Si", 0.9784, 0.1722, 0.6918], ["Si", 0.9408, 0.5008, 0.8785], ["O", 0.109, 0.204, 0.7427], ["Si", 0.5691, 0.7708, 0.4244], ["Si", 0.5781, 0.3203, 0.9214], ["Ga", 0.1744, 0.324, 0.8912], ["Si", 0.0037, 0.3112, 0.0274], ["Si", 0.0366, 0.5841, 0.6705], ["Ga", 0.4796, 0.9226, 0.0882], ["O", 0.9835, 0.6095, 0.9576], ["O", 0.8333, 0.344, 0.4858], ["Ga", 0.7879, 0.8629, 0.4515], ["Ga", 0.0528, 0.8539, 0.7136], ["Ga", 0.2398, 0.893, 0.8587], ["O", 0.1484, 0.4466, 0.4588], ["O", 0.9469, 0.4571, 0.3512], ["Si", 0.6748, 0.5987, 0.2803], ["Si", 0.4652, 0.6856, 0.2027], ["Ga", 0.7682, 0.1383, 0.3024], ["N", 0.4701, 0.9935, 0.2432], ["O", 0.7239, 0.4058, 0.6683], ["O", 0.3333, 0.8977, 0.495], ["Si", 0.8275, 0.3954, 0.3577], ["N", 0.3722, 0.6412, 0.8438], ["Ga", 0.6078, 0.6767, 0.645], ["N", 0.725, 0.4739, 0.302], ["Si", 0.3288, 0.5156, 0.1202], ["O", 0.7239, 0.8292, 0.0154], ["Ga", 0.3807, 0.716, 0.9862], ["N", 0.5222, 0.7713, 0.0986], ["O", 0.8736, 0.2724, 0.0108], ["N", 0.3455, 0.107, 0.4136], ["Si", 0.7716, 0.3462, 0.964], ["Ga", 0.2891, 0.6268, 0.6976], ["O", 0.0025, 0.5963, 0.5297], ["Ga", 0.223, 0.421, 0.6022], ["Ga", 0.3713, 0.0395, 0.5693], ["N", 0.644, 0.8776, 0.3732], ["O", 0.0732, 0.9869, 0.3966], ["O", 0.3529, 0.4696, 0.2488], ["O", 0.9059, 0.2807, 0.6956], ["Si", 0.1175, 0.0852, 0.9881], ["O", 0.6548, 0.8703, 0.8008], ["O", 0.1385, 0.7967, 0.4641], ["Ga", 0.2036, 0.8872, 0.0989], ["Si", 0.0224, 0.1078, 0.4213], ["O", 0.4724, 0.2417, 0.9135], ["O", 0.1226, 0.1879, 0.3874], ["O", 0.909, 0.1138, 0.3443], ["O", 0.9289, 0.0818, 0.7756], ["Ga", 0.7971, 0.8146, 0.7369], ["Ga", 0.0059, 0.7436, 0.9043], ["O", 0.3415, 0.8717, 0.9933], ["O", 0.0217, 0.705, 0.7371], ["O", 0.6924, 0.269, 0.8694], ["O", 0.2999, 0.2998, 0.341], ["O", 0.7199, 0.1977, 0.5965], ["Si", 0.41, 0.3765, 0.3282], ["O", 0.6439, 0.6252, 0.9756], ["O", 0.7082, 0.0227, 0.2106], ["Ga", 0.3287, 0.9569, 0.3353], ["O", 0.6565, 0.6669, 0.4077], ["Si", 0.6613, 0.7275, 0.0713], ["N", 0.2123, 0.8325, 0.7058], ["O", 0.9925, 0.9069, 0.5858], ["Si", 0.7931, 0.3088, 0.6146], ["O", 0.4705, 0.4285, 0.4471], ["O", 0.5659, 0.9824, 0.9817], ["O", 0.7782, 0.2835, 0.2709], ["Si", 0.3953, 0.2622, 0.7893], ["N", 0.1009, 0.6013, 0.2998], ["Si", 0.0519, 0.5252, 0.4174], ["O", 0.46, 0.7454, 0.3341], ["N", 0.3023, 0.3615, 0.8237], ["Ga", 0.6386, 0.3536, 0.2242], ["N", 0.6509, 0.3697, 0.0542], ["O", 0.9177, 0.8283, 0.3819], ["Ga", 0.7052, 0.5148, 0.7808], ["O", 0.618, 0.109, 0.3803], ["O", 0.1913, 0.0338, 0.094], ["N", 0.2378, 0.8521, 0.2501], ["O", 0.2547, 0.276, 0.5649], ["N", 0.161, 0.5334, 0.7007], ["O", 0.942, 0.5149, 0.737], ["O", 0.138, 0.8118, 0.9645], ["O", 0.4191, 0.4745, 0.0241], ["Ga", 0.1863, 0.7256, 0.3074], ["Ga", 0.5756, 0.5118, 0.0469], ["N", 0.1664, 0.0276, 0.8556], ["Si", 0.6112, 0.9893, 0.3009], ["Ga", 0.5805, 0.1743, 0.64], ["O", 0.2225, 0.0472, 0.615], ["Ga", 0.0998, 0.5006, 0.1748], ["O", 0.5746, 0.5422, 0.679], ["N", 0.1082, 0.2252, 0.9936], ["N", 0.3372, 0.6546, 0.1345], ["Si", 0.027, 0.8789, 0.4539], ["O", 0.9893, 0.0373, 0.9959], ["O", 0.2058, 0.4772, 0.0666], ["Si", 0.204, 0.1048, 0.7417], ["N", 0.502, 0.2902, 0.2592], ["Si", 0.2541, 0.8107, 0.5628], ["Ga", 0.4705, 0.1532, 0.3151], ["O", 0.0101, 0.386, 0.1465], ["N", 0.5405, 0.7842, 0.5694], ["Ga", 0.4925, 0.423, 0.6063], ["O", 0.732, 0.6879, 0.1906], ["O", 0.7793, 0.0134, 0.9233]]}, "run_times": ["r²SCAN and HSE06 on the channel's crystal in our DFT code (8 atoms): 8 s on 16 vCPUs (Intel Xeon).", "melt, quench and vibrations of the glass with PET-MAD, 6 runs (126 atoms): 2,041 to 3,072 s each on 4 vCPUs (AMD EPYC).", "r²SCAN relaxation of the glass in our DFT code, 6 runs (126 atoms): 145 to 223 s each on 16 vCPUs (AMD EPYC).", "levels of the glass in our DFT code, once with HSE06 and twice with dielectric-dependent PBE0, 6 runs (126 atoms): 369 to 1,123 s each on 16 vCPUs (AMD EPYC, Intel Xeon).", "melt and quench of the insulator on the channel with PET-MAD, 10 runs (299 atoms): 1,164 to 3,188 s each on 16 vCPUs (AMD EPYC).", "r²SCAN relaxation of the stack in our DFT code, 10 runs (395 atoms): 195 to 670 s each on 16 vCPUs (AMD EPYC, Intel Xeon)."]}